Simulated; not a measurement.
{"formula": "KIn2PuBr6", "space_group": "R3", "property": "band gap", "method": {"name": "HSE06, without phonons or spin–orbit coupling", "program": "dft", "known_error": "We have no test on such magnets, and in our tests on four magnetic dioxides of actinides HSE06 missed the measured gap by 0.3 eV on average."}, "notes": ["The least direct gap is taken within one spin.", "Spin–orbit coupling, which is left out, splits a partly filled f shell, and may change this gap markedly.", "Coordinates of k are in the reciprocal axes of the conventional cell.", "The remaining notes are on the crystal's structure and ground state.", "A partly filled 5f shell has several states in r²SCAN, and a calculation can end in one that is up to 0.1 eV per atom above the lowest, with another gap and another ranking of the magnetic orders.", "r²SCAN puts the filled 5f levels of plutonium too high and the empty ones too low, so the real gap may be much wider than r²SCAN's, as it was by 1.5 to 2 eV in our tests of three dioxides.", "r²SCAN+rVV10 can choose the wrong magnetic order, or give one to a crystal that really has none."], "caution": "The crystal's structure or ground state is in some doubt; see the notes after the results.", "values": {"band_gap_eV": 2.87, "gap_type": "indirect", "valence_top_at": "Γ", "conduction_bottom_at": "zone-boundary point k = (0.5, 0, 0.5)", "least_direct_gap_eV": 2.91, "least_direct_gap_at": "Γ", "band_gap_with_spin_orbit_eV": null}, "structure": {"cell": {"a": 8.228, "c": 18.796}, "sites": [["K", "3a", 0, 0, 0], ["In", "3a", 0, 0, 0.2239], ["In", "3a", 0, 0, 0.7405], ["Pu", "3a", 0, 0, 0.5174], ["Br", "9b", 0.0062, 0.7347, 0.6163], ["Br", "9b", 0.0687, 0.3379, 0.1086]], "relaxed_in": "r²SCAN+rVV10", "starting_structure": "a calculated one from the Alexandria database"}, "ground_state": {"method": "r²SCAN+rVV10", "program": "dft", "energy_above_hull_meV_per_atom": 62, "band_gap_eV": 1.09, "band_gap_with_spin_orbit_eV": 0.94, "magnetic_order": "ferromagnetic", "kind_of_order_is_decided_in_this_method": false}, "notes_on_the_results": {"notes": ["Both edges belong to the majority spin.", "HSE06 with spin–orbit coupling isn't set up here for magnets. The change that the coupling makes in r²SCAN+rVV10 would leave a gap of 2.72 eV, but what it does to this partly filled shell there needn't hold in HSE06.", "The remaining notes are on the crystal's structure and ground state.", "The crystal's relaxation moved far from the starting structure.", "The ground state's moments on plutonium are the spins alone, without the orbital moments that spin–orbit coupling brings. The real moments on plutonium, and their order, may be quite different, or they may vanish.", "The magnetic order is undecided, since the lowest states are too close to rank with confidence.", "A distortion to a lower symmetry strains the crystal by up to 0.3% and shifts atoms by up to 0.05 Å, which is averaged out in the structure that is given."]}, "run_times": {"this_property": ["HSE06 single point with band energies, 2 runs (10 atoms, 3×3×3 k-mesh, bands at 7 k-points, spin-polarised): 6.7 to 20 min each on 16 vCPUs (AMD EPYC).", "PBEsol+U single point, 2 runs (10 atoms, 8 k-points, spin-polarised): 6 to 26 s each on 4 vCPUs (AMD EPYC).", "PBEsol+U search for the lowest filling of the orbitals (10 atoms, 8 k-points, spin-polarised, light settings): 34 s on 4 vCPUs (AMD EPYC).", "Together these used 7.3 vCPU-hours."]}}